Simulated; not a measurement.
{"formula": "MnSn3", "space_group": "Cmce", "property": "surface energy and work function", "of": {"face": "(0 0 1)", "termination": "half a plane of Mn, with Sn at 1.09 Å beneath it as cut"}, "method": {"name": "r²SCAN on a slab", "program": "dft"}, "notes": ["The cut leaves half of one plane on each side, and a face that ends in a whole plane can have very different values.", "The cut breaks 13.5 Mn–Sn (2.79 to 2.85 Å) and 11.8 Sn–Sn (3.03 to 3.42 Å) bonds per nm², for the two new faces together.", "The slab is bare and stoichiometric. A learned potential (PET-OMat) chose its cut and starting positions, from which r²SCAN relaxed it.", "The values leave out spin–orbit coupling.", "The remaining notes are on the crystal's structure and ground state.", "r²SCAN puts grey tin, the reference for Sn, about 0.1 eV per atom too far below white tin, the metal (against the real difference in Mehl et al., arXiv:2010.07168). So a metal's formation energy can be about 0.1 eV too high for each Sn atom, as our fit to measured intermetallics also finds, with a wide scatter. That changes its energy above the hull only where elemental Sn is a competing phase.", "r²SCAN can give a metal moments that are too large, or that the real one lacks, and can choose the wrong order."], "caution": "Some of these results are doubtful; see the notes after them.", "structure": {"cell": {"a": 18.506, "b": 6.426, "c": 6.488}, "sites": [["Mn", "8d", 0.082, 0, 0], ["Sn", "8f", 0, 0.1646, 0.3324], ["Sn", "16g", 0.1697, 0.256, 0.752]], "relaxed_in": "r²SCAN", "starting_structure": "a guess, made by putting other elements into another crystal's structure, and relaxing or resizing it with learned potentials", "slab": {"atoms": 64, "thickness_A": 13.0, "surface_cell": {"a": 6.43, "b": 18.51, "gamma": 90.0}}}, "values": {"surface_energy_J_per_m2": null, "work_function_eV": null}, "ground_state": {"method": "r²SCAN", "program": "dft", "energy_above_hull_meV_per_atom": 73, "magnetic_order": "antiferromagnetic"}, "notes_on_the_results": {"notes": ["More than 3.5 Å below the face, neighbouring atoms move 0.6 Å against each other as the slab relaxes, so it may no longer be a piece of this crystal. So its figures are unreliable, and none is given as a value.", "The remaining notes are on the crystal's structure and ground state.", "Against the structure on which the magnetic orders were first compared, the lowest one's relaxation strains the crystal by up to 1.3% and shifts atoms by up to 0.08 Å."], "on_the_method": {"known_error": "None applies, since it gives no value."}}, "run_times": {"this_property": ["The learned potential PET-OMat, first guess at the structure, which DFT may not use (16 atoms): 11 s on 4 vCPUs (AMD EPYC).", "The learned potential PET-OMat, screening and relaxations of candidate slabs, 3 runs (at most 96 atoms): from 92 s (1 face) to 5.2 min (14 faces) on 16 vCPUs (AMD EPYC), summing to 8.3 min.", "r²SCAN relaxation in a fixed cell, 5 runs (spin-polarised, cell with vacuum): from 2.4 min (32 atoms, 24 k-points, 9 steps) to 16 min (64 atoms, 12 k-points, 8 steps) on 16 vCPUs, summing to 32 min.", "r²SCAN single point, 10 runs (spin-polarised): from 76 s (16 atoms, 594 k-points) to 8.7 min (64 atoms, 30 k-points, cell with vacuum) on 16 vCPUs, summing to 33 min.", "Together these used 20 vCPU-hours.", "These runs were for 5 cuts of its faces together."]}}